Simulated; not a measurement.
{"formula": "Sr2ZnTaO6", "space_group": "P2_1/c", "property": "plasma frequency and Fermi velocity", "method": {"name": "r²SCAN", "program": "The DFT code and BoltzTraP2 26.3.1", "known_error": "In our tests on 28 metals, its plasma frequencies missed the measured ones by 13% in the median and were mostly too high, most of all in the magnets Fe and FeSn, at 1.7 and 2.6 times the measured."}, "notes": ["BoltzTraP2 interpolated the bands from 588 irreducible k-points. The sums over the Fermi surface are at 300 K, without spin–orbit coupling. The plasma frequency is Drude's, unscreened. All electrons are taken to have one mean free path λ, which isn't calculated. Correlations that make electrons heavier are left out.", "These are the figures of the magnetic order that is given, and can change much with that order.", "The remaining notes are on the crystal's structure and ground state.", "r²SCAN can give a metal moments that are too large, or that the real one lacks, and can choose the wrong order."], "caution": "The crystal's structure or ground state is in some doubt; see the notes after the results.", "values": {"plasma_frequency_eV": 2.0, "rms_fermi_velocity_1e5_m_per_s": 2.54, "resistivity_times_mean_free_path_1e-16_ohm_m2": 35.5, "lowest_plasma_frequency_eV": 1.96, "highest_plasma_frequency_eV": 2.02, "resistivity_times_mean_free_path_along_best_axis_1e-16_ohm_m2": 34.5, "resistivity_times_mean_free_path_along_worst_axis_1e-16_ohm_m2": 36.7, "spin_polarisation_of_current_percent": -99}, "structure": {"cell": {"a": 5.648, "b": 5.616, "c": 9.748, "beta": 125.39}, "sites": [["Sr", "4e", 0.2468, 0.0138, 0.7493], ["Zn", "2a", 0, 0, 0], ["Ta", "2d", 0.5, 0, 0.5], ["O", "4e", 0.209, 0.2261, 0.4741], ["O", "4e", 0.2486, 0.7339, 0.4738], ["O", "4e", 0.3044, 0.005, 0.2542]], "relaxed_in": "r²SCAN", "starting_structure": "a calculated one from the Alexandria database"}, "ground_state": {"method": "r²SCAN", "program": "dft", "energy_above_hull_meV_per_atom": 69, "magnetic_order": "ferromagnetic"}, "notes_on_the_results": {"notes": ["The plasma frequency is 2.02 eV normal to the ab plane, 2.02 along b and 1.96 along a, with a root mean square of 2.00.", "The resistivity times λ is 34.5 × 10⁻¹⁶ Ω m² at 8° from the normal to the ab plane, 35.3 along b and 36.7 at 8° from a, with a harmonic mean of 35.5.", "The mean plasma frequency is 0.13 eV for the majority spin and 1.99 eV for the minority spin, which add in squares. In these sums the two spins have 0.01 and 0.29 states per eV and atom, with root-mean-square velocities of 1.05 and 2.57 × 10⁵ m/s. With one relaxation time, the current's spin polarisation is 99%, in favour of the minority spin.", "The remaining notes are on the crystal's structure and ground state.", "The crystal's carriers and moments are those of holes in its anions' p bands. A functional without exact exchange spreads such holes too far, and so can a hybrid on the same symmetric structure. A real crystal would probably trap them, on single anions or in bonds between two, and not be a magnetic metal."]}, "run_times": {"this_property": ["r²SCAN single point with band energies, 6 runs (20 atoms, 350 k-points, spin-polarised): from 39 s (bands at 294 k-points) to 72 s (bands at 320 k-points) on 16 vCPUs (AMD EPYC), summing to 5.6 min.", "BoltzTraP2, band interpolation and Boltzmann transport, 3 runs (20 atoms, 16 bands): from 4 s (84 irreducible k-points) to 6 s (588 irreducible k-points) on 4 vCPUs (Intel Xeon), summing to 16 s.", "Together these used 91 vCPU-minutes."]}}